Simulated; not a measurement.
{"formula": "Cs3Ga4Al5", "space_group": "I-4m2", "property": "refractive index and optical absorption", "method": {"name": "r²SCAN by independent particles, moved to HSE06's gap, without excitons, local fields, phonons or spin–orbit coupling", "program": "dft", "known_error": "In our tests on 54 crystals with direct gaps over 1.2 eV, it missed the refractive index measured below the gap by 3% on average, while Abbe numbers were about a quarter too high, and absorption near the edge was often only half the measured."}, "notes": ["Coordinates of k are in the reciprocal axes of the conventional cell."], "caution": "The crystal's structure or ground state is in some doubt; see the notes after the results.", "structure": {"cell": {"a": 6.469, "c": 15.398}, "sites": [["Cs", "2a", 0, 0, 0], ["Cs", "4f", 0, 0.5, 0.1259], ["Ga", "8i", 0.3097, 0, 0.3887], ["Al", "2b", 0, 0, 0.5], ["Al", "8i", 0.2137, 0, 0.2229]], "relaxed_in": "r²SCAN", "starting_structure": "a guess, made by putting other elements into another crystal's structure, and relaxing or resizing it with learned potentials"}, "values": {"refractive_index_at_long_wavelengths": 4.43, "electronic_permittivity": 19.6, "refractive_index_at_589_nm": 5.12, "refractive_index_at_589_nm_by_polarisation": {"across c": 4.45, "along c": 6.37}, "birefringence_at_long_wavelengths": 0.03, "birefringence_at_589_nm": 1.916, "abbe_number": null, "onset_of_direct_absorption_at_1_per_μm_eV": 0.67, "onset_above_band_gap_eV": 0.36, "onset_of_direct_absorption_at_10_per_μm_eV": 1.23, "direct_absorption_at_589_nm_per_μm": 57, "efficiency_of_an_ideal_solar_cell_0.5_μm_thick_by_direct_absorption_percent": 4.7}, "ground_state": {"method": "r²SCAN", "program": "dft", "energy_above_hull_meV_per_atom": 0, "magnetic_order": "none"}, "notes_on_the_results": {"notes": ["Every transition is moved up by 0.18 eV, which makes the least direct gap 0.67 eV, as in HSE06. The band gap in HSE06 is 0.31 eV, and without phonons nothing is absorbed between the two.", "The transition across r²SCAN's least direct gap, at a point near k = (0.43, 0.43, 0.34), is weak: its Kane energy 2|p|²/m is 0.32 eV, as a mean over polarisations (0.36 across c and 0.26 along c). The first transition at that point whose mean Kane energy is 1 eV or more lies 0.96 eV higher.", "The polarisations' onsets lie close together: their spread, from where one reaches 1 per μm to where all do, is 0.01 eV.", "Up to 8 eV, the mean ε₂, smoothed by 0.1 eV, has a peak of 31 at 2.3 eV.", "Light of 589 nm lies above the direct gap, so the index there is the real part of a complex one, which we haven't tested and which can change fast with the wavelength. The mean index doesn't rise from 656 nm to 486, where it is 4.98 and 3.86, so it has no Abbe number.", "Sunlight (AM1.5G) offers 68.8 mA/cm² above the band gap of 0.31 eV, of which a film 500 nm thick on a mirror, with no reflection at its front, absorbs 59.4 by direct transitions. With only the radiative loss of a perfect absorber with that gap, a film's efficiency would be 4.7%.", "The onsets share the error of HSE06's gap. In our tests on 27 semiconductors to which it gave under 1 eV, HSE06 missed the measured gap by 0.2 eV on average.", "The remaining notes are on the crystal's structure and ground state.", "In r²SCAN, a gap as narrow as this crystal's is often half the real one, or less."]}, "run_times": {"this_property": ["HSE06 single point with band energies, 3 runs (12 atoms, 75 k-points): from 18 s (bands at 10 k-points) to 62 s (bands at 9 k-points) on 16 vCPUs, summing to 99 s.", "r²SCAN single point with independent-particle optics (12 atoms, 147 k-points, 105 bands, k·p interpolation between the k-points): 69 s on 4 vCPUs (Intel Xeon).", "r²SCAN single point with independent-particle optics (12 atoms, 147 k-points, 1 k-point for the optics, 16 empty bands): 33 s on 4 vCPUs (Intel Xeon).", "Together these used 33 vCPU-minutes."]}}